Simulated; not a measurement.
{"formula": "AcSI", "space_group": "R-3m", "property": "refractive index and optical absorption", "method": {"name": "r²SCAN+rVV10 by independent particles, moved to HSE06's gap, without excitons, local fields, phonons or spin–orbit coupling", "program": "dft", "known_error": "In our tests on 54 crystals with direct gaps over 1.2 eV, it missed the refractive index measured below the gap by 3% on average, while Abbe numbers were about a quarter too high, and absorption near the edge was often only half the measured."}, "notes": ["Local fields would lower the index and the absorption most for light polarised perpendicular to its layers. In our tests on four layered semiconductors, that index less the one within the layers was 0.2 to 0.6 too high, so a large birefringence may be half the real one, and a small one many times too small or of the wrong sign. If p, d or f levels of I form a band edge, spin–orbit coupling mixes them, which can brighten a weak or forbidden transition, though not one that parity forbids, and can shrink the spread between polarisations.", "The onsets share the error of HSE06's gap. In our tests on 150 semiconductors to which it gave 1 to 4 eV, HSE06 missed the measured gap by 0.3 eV on average, and was up to about 1 eV too narrow in ionic ones.", "Coordinates of k are in the reciprocal axes of the conventional cell.", "The remaining notes are on the crystal's structure and ground state.", "The gap in r²SCAN+rVV10 is typically 20 to 30% too narrow, by our tests."], "values": {"refractive_index_at_long_wavelengths": 2.11, "electronic_permittivity": 4.45, "refractive_index_at_589_nm": 2.18, "refractive_index_at_589_nm_by_polarisation": {"across c": 2.2, "along c": 2.15}, "birefringence_at_long_wavelengths": 0.038, "birefringence_at_589_nm": 0.044, "abbe_number": 22, "onset_of_direct_absorption_at_1_per_μm_eV": 4.58, "onset_above_band_gap_eV": 0.62, "onset_of_direct_absorption_at_10_per_μm_eV": 4.72, "direct_absorption_at_589_nm_per_μm": 0, "efficiency_of_an_ideal_solar_cell_0.5_μm_thick_by_direct_absorption_percent": 0.0}, "structure": {"cell": {"a": 4.888, "c": 33.155}, "sites": [["Ac", "6c", 0, 0, 0.1098], ["S", "6c", 0, 0, 0.1995], ["I", "6c", 0, 0, 0.3821]], "relaxed_in": "r²SCAN+rVV10", "starting_structure": "a guess, made by putting other elements into another crystal's structure, and relaxing or resizing it with learned potentials"}, "ground_state": {"method": "r²SCAN+rVV10", "program": "dft", "energy_above_hull_meV_per_atom": 20, "magnetic_order": "none"}, "notes_on_the_results": {"notes": ["Every transition is moved up by 0.65 eV, which makes the least direct gap 4.23 eV, as in HSE06. The band gap in HSE06 is 3.96 eV, and without phonons nothing is absorbed between the two.", "The transition across r²SCAN+rVV10's least direct gap, at a point near k = (0.33, 0.33, 0), is weak: its Kane energy 2|p|²/m is 0.02 eV, as a mean over polarisations (0.00 across c and 0.05 along c). The first transition at that point whose mean Kane energy is 1 eV or more lies 2.20 eV higher.", "Direct absorption that is under 1 per μm, but can still matter in a thick piece, begins at the least direct gap of 4.23 eV.", "Some polarisation reaches 1 per μm at 4.51 eV, and at 4.60 eV all of them do, a spread of 0.09 eV. By axis, it is first reached at 4.60 eV across c and 4.51 eV along c.", "Up to 11 eV, the mean ε₂, smoothed by 0.1 eV, has a peak of 9.5 at 7.4 eV.", "Spin–orbit coupling, which is left out, narrows the band gap by 0.11 eV, but hardly changes the least direct one.", "The remaining notes are on the crystal's structure and ground state.", "The crystal lies 20 meV per atom above another structure of this formula, one built by analogy with a form of LaSI, in space group Pbca."]}, "run_times": {"this_property": ["HSE06 single point with band energies (6 atoms, 32 k-points, bands at 2 k-points): 18 s on 16 vCPUs (AMD EPYC).", "r²SCAN+rVV10 single point with independent-particle optics, 2 runs (6 atoms, 100 k-points): 53 s (1 k-point for the optics, 43 empty bands) and 5.8 min (63 empty bands, k·p interpolation between the k-points) on 4 vCPUs (Intel Xeon).", "Together these used 32 vCPU-minutes."]}}